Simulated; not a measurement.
{"formula": "AuGa2", "space_group": "Fm-3m", "property": "relaxed structure and ground state", "method": {"name": "r²SCAN+D3", "program": "dft", "in_general": "The crystal is relaxed with density functional theory in a plane-wave PAW code, using r²SCAN+D3, with spin. That is r²SCAN, a meta-GGA functional, with the D3(BJ) correction for dispersion forces. DFT starts from a learned potential's guess (PET-MAD or PET-OMat) where that lies near the starting structure, and from the starting structure too where the guess goes far. A few collinear magnetic orders are tried wherever a moment survives, and the relaxation keeps the starting symmetry unless such an order lowers it. All this is at 0 K, for perfectly ordered crystals, without zero-point energy, spin–orbit coupling or a Hubbard U. D3 adds an attraction between pairs of atoms, whose strength goes by their elements and their numbers of neighbours. It is used with Becke–Johnson damping and without its three-body term. D4 has one, but its pair terms differ too, since they depend on charges and have other fitted numbers. In the binding between layers, chains or molecules, that difference outweighed the triples in about half of 38 crystals that we compared. For some elements the pairs' strength can change abruptly with the number of neighbours, which put steps of up to 75 meV per atom in the energies of their measured crystals as we scaled the cells. Such steps turned up with Cr, Mn, Fe, Co, Ni, Ge, Mo, Tc, Ru, Pd, In, Sn, W, Re, Tl and Pb, though seldom with some of them."}, "structure": {"cell": {"a": 6.064}, "sites": [["Au", "4a", 0, 0, 0], ["Ga", "8c", 0.25, 0.25, 0.25]], "relaxed_in": "r²SCAN+D3", "starting_structure": "a measured one from the Crystallography Open Database", "before_relaxation": {"space_group": "Fm-3m", "cell": {"a": 6.063}, "sites": [["Au", "4a", 0, 0, 0], ["Ga", "8c", 0.25, 0.25, 0.25]]}}, "values": {"volume_Å3_per_atom": 18.58, "density_g_per_cm3": 10.02, "formation_energy_eV_per_atom": -0.214, "band_gap_eV": 0.0, "magnetic_order": "none"}, "measured": ["Measured at an unlisted temperature: a = 6.063 Å (Wyckoff, Crystal Structures, volume 1, 1963; COD 9009000). The relaxed volume is 0.1% larger."], "notes_on_the_results": {"notes": ["Relaxed AuGa₂: space group Fm-3m, 3 atoms in the primitive cell, 18.58 Å³ per atom, 10.02 g/cm³", "Neighbours: Au has 8 Ga at 2.63 Å [cube]. Ga has 4 Au at 2.63 Å and 6 Ga at 3.03 Å.", "Formation energy: −0.214 eV per atom, from fcc Au (space group Fm-3m) and α-Ga (space group Cmce).", "Magnetism: no moments. No lower state came from starting with parallel spins.", "Band gap (r²SCAN+D3): none, so it is a metal. The density of states at the Fermi level, averaged over about 0.1 eV, is 0.27 per eV per atom."]}, "run_times": {"this_calculation": ["r²SCAN+D3 single point, 4 runs (3 atoms): from 2 s (8×8×8 k-mesh, light settings) to 5 s (8×8×8 k-mesh, spin-polarised, light settings) on 4 vCPUs (AMD EPYC), summing to 15 s.", "r²SCAN+D3 relaxation, 2 runs (3 atoms): 6 s (9×9×9 k-mesh, 5 steps) and 7 s (16×16×16 k-mesh, 6 steps) on 4 vCPUs (AMD EPYC).", "r²SCAN+D3 single point with band energies (3 atoms, 9×9×9 k-mesh, bands at 132 k-points): 6 s on 4 vCPUs (AMD EPYC).", "s-dftd3, D3 dispersion energies at several volumes (3 atoms): 2 s on 4 vCPUs (AMD EPYC).", "Together these used 2.4 vCPU-minutes."]}}